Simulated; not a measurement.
{"pair": "Ne–Ag", "atomic_numbers": [10, 47], "series": ["Short-range repulsion between Ne and another atom", "Short-range repulsion between Ag and another atom"], "about": "The energy of two neutral atoms as they're pushed together, over that of the separate atoms in the same method. It sets how an ion scatters and slows in plasma etching, sputtering and implantation. Each value is that of the lowest electronic state found with the nuclei at rest. A real collision can be too fast to stay in that state, and can eject electrons, and in a solid the neighbours change the last few eV.", "method": "All-electron calculations in PySCF, spin-unrestricted, with scalar relativity (spin-free X2C), Gaussian nuclei, density fitting and no spin–orbit coupling. The basis is Dyall's uncontracted all-electron triple-zeta one, to which we added even-tempered diffuse functions, and d and f functions in its gaps. It has no counterpoise correction. Of the functionals, r²SCAN is the main one, and only ωB97M-V has a term for dispersion.", "search": "At each distance r²SCAN searched the spins and the numbers of filled σ, π, δ and φ orbitals, in the like double-zeta basis, with real orbitals and the symmetry C2v. It moved one electron at a time, tried the neighbouring distances' configurations and orbitals, and tried opposite spins on the two atoms. The other methods ranked up to twelve of its configurations within 2 eV of its lowest, in that basis. Its own lowest few and each of theirs were then run in the triple-zeta basis, where each method gives its lowest. They all start from r²SCAN's orbitals, so they can miss a state that it puts higher or lacks, as where Hartree–Fock would part the two spins further, or slide into another of the same symmetry. No solution's stability was tested, so one may be a saddle point, and too high. For each free atom, up to eight within 2 eV were run in every method. A d-block atom was also run from every high-spin filling of its s and d orbitals, and of their hybrids. Under about 100 eV, Hartree–Fock then made a like search of its own for the pair, and gives the lower of its two results. MP2 and CCSD(T) weren't run on that search's states.", "correlated_methods": "CCSD(T) is unrestricted MP2 in the triple-zeta basis, plus the difference between CCSD(T) and MP2 in the double-zeta one, without its highest empty orbitals. For the pair it's the lowest over the configurations that are lowest in r²SCAN, ωB97M-V or MP2. A run with an amplitude over 0.6 has broken down, and isn't counted, for the pair or for an atom. CCSD(T) also needs the same Hartree–Fock determinant in both bases. So under 100 eV it isn't given where a jump in the difference between their MP2 correlation energies suggests otherwise, as at about 0.2% of points. MP2 and CCSD(T) correlate the outer 27 of the 57 electrons, and are given only at distances where a gap still lies between those and the rest. In MP2 tests of four heavy pairs that freeze shallow shells, that raised the repulsion by up to 4% at 20 to 110 eV, and by up to 16% at a few eV.", "formulas": "ZBL, Kr–C and Molière aren't calculations of this pair. They're the general screened Coulomb formulas that simulators of sputtering and implantation use, with the last two on Firsov's screening length, as in SDTrimSP's manual (Mutzke et al., report IPP 2019-02).", "numerical_checks": "A sample of 89 pairs was searched again, about twice as widely. Atoms with open d shells are the hardest to search, and there is one such atom in 39 of those pairs, and two in 14. Of the sample's 1845 distances, the second search was over 0.05 eV lower at 5 (at worst by 0.08 eV, for Mg–La at 2.2 Å, or 4% of its energy of 2.11 eV), and the first at 4 (at worst by 0.12 eV, for Br–Zr at 2 Å, or 7.1% of its energy of -1.67 eV). At 24 test geometries of 12 pairs, a much finer grid, exact integrals on the same density, and dropping fewer nearly dependent functions each moved r²SCAN's repulsion by at most 0.004 eV, and at most 0.7%.", "lab_check": "This sort of pair hasn't been checked against measurements, which we have only for pairs of noble gases. Pairs of noble gases missed our check against 26 curves of 14 pairs, which were fitted to the scattering of fast beams between 1954 and 1974, and mostly come from one review (Leonas, Sov. Phys. Usp. 15, 266 (1973)). At the middles of those curves, from 0.4 to 78 eV, r²SCAN's closest approach is off by a mean 5.4% (the mark was 5%, the signed mean is +3.7% and the worst 13%), CCSD(T)'s by 5.4% and the ZBL formula's by 9.7%. In its changes between pairs, of a mean 0.61 Å, r²SCAN is off by 21% (the mark was a third), with the right sign in 219 of the 222 over 0.1 Å.", "free_atoms_in_r²SCAN": {"Ne": {"spin": 0, "highest_filled_level_eV": -13.97}, "Ag": {"spin": 1, "highest_filled_level_eV": -4.94}}, "energies_eV": [{"distance_Å": 0.2, "r²SCAN": 8722.5, "LDA": 8708.0, "PBE0": 8720.5, "ωB97M-V": 8724.1, "Hartree–Fock": 8732.0, "MP2": 8729.6, "CCSD(T)": 8730.0, "ZBL": 8643.0, "Kr–C": 8508.2, "Molière": 8253.1}, {"distance_Å": 0.25, "r²SCAN": 5366.3, "LDA": 5355.0, "PBE0": 5364.7, "ωB97M-V": 5367.5, "Hartree–Fock": 5371.9, "MP2": 5370.5, "CCSD(T)": 5370.8, "ZBL": 5357.1, "Kr–C": 5316.9, "Molière": 5262.4}, {"distance_Å": 0.3, "r²SCAN": 3507.6, "LDA": 3497.8, "PBE0": 3506.6, "ωB97M-V": 3508.9, "Hartree–Fock": 3512.3, "MP2": 3510.7, "CCSD(T)": 3511.0, "ZBL": 3512.5, "Kr–C": 3515.6, "Molière": 3582.7}, {"distance_Å": 0.35, "r²SCAN": 2423.8, "LDA": 2414.7, "PBE0": 2423.0, "ωB97M-V": 2425.0, "Hartree–Fock": 2428.5, "MP2": 2426.4, "CCSD(T)": 2426.7, "ZBL": 2401.0, "Kr–C": 2419.2, "Molière": 2553.5}, {"distance_Å": 0.4, "r²SCAN": 1744.9, "LDA": 1736.8, "PBE0": 1744.2, "ωB97M-V": 1745.9, "Hartree–Fock": 1750.1, "MP2": 1747.3, "CCSD(T)": 1747.5, "ZBL": 1695.6, "Kr–C": 1715.8, "Molière": 1880.6}, {"distance_Å": 0.45, "r²SCAN": 1272.5, "LDA": 1265.8, "PBE0": 1271.6, "ωB97M-V": 1273.1, "Hartree–Fock": 1275.4, "MP2": 1274.3, "CCSD(T)": 1274.0, "ZBL": 1229.3, "Kr–C": 1246.6, "Molière": 1418.6}, {"distance_Å": 0.5, "r²SCAN": 932.0, "LDA": 926.3, "PBE0": 931.1, "ωB97M-V": 932.4, "Hartree–Fock": 933.5, "MP2": 933.3, "CCSD(T)": 932.7, "ZBL": 910.7, "Kr–C": 924.0, "Molière": 1089.3}, {"distance_Å": 0.6, "r²SCAN": 520.6, "LDA": 516.0, "PBE0": 519.9, "ωB97M-V": 520.6, "Hartree–Fock": 521.7, "MP2": 521.2, "CCSD(T)": 520.7, "ZBL": 526.0, "Kr–C": 532.6, "Molière": 667.1}, {"distance_Å": 0.7, "r²SCAN": 308.1, "LDA": 304.4, "PBE0": 307.8, "ωB97M-V": 308.4, "Hartree–Fock": 310.7, "MP2": 308.8, "CCSD(T)": 308.8, "ZBL": 320.0, "Kr–C": 323.0, "Molière": 422.8}, {"distance_Å": 0.8, "r²SCAN": 190.7, "LDA": 187.7, "PBE0": 190.4, "ωB97M-V": 191.1, "Hartree–Fock": 192.8, "MP2": 191.4, "CCSD(T)": 191.4, "ZBL": 202.3, "Kr–C": 203.5, "Molière": 274.2}, {"distance_Å": 0.9, "r²SCAN": 121.5, "LDA": 119.0, "PBE0": 121.3, "ωB97M-V": 121.9, "Hartree–Fock": 123.2, "MP2": 122.1, "CCSD(T)": 122.1, "ZBL": 131.8, "Kr–C": 132.2, "Molière": 180.9}, {"distance_Å": 1.0, "r²SCAN": 78.64, "LDA": 76.53, "PBE0": 78.55, "ωB97M-V": 79.02, "Hartree–Fock": 80.29, "MP2": 79.12, "CCSD(T)": 79.2, "ZBL": 87.94, "Kr–C": 87.8, "Molière": 120.9}, {"distance_Å": 1.1, "r²SCAN": 50.88, "LDA": 48.93, "PBE0": 50.85, "ωB97M-V": 51.24, "Hartree–Fock": 52.61, "MP2": 51.0, "CCSD(T)": 51.23, "ZBL": 59.87, "Kr–C": 59.39, "Molière": 81.58}, {"distance_Å": 1.2, "r²SCAN": 32.36, "LDA": 30.82, "PBE0": 32.45, "ωB97M-V": 32.72, "Hartree–Fock": 33.87, "MP2": 32.43, "CCSD(T)": 32.64, "ZBL": 41.48, "Kr–C": 40.74, "Molière": 55.53}, {"distance_Å": 1.3, "r²SCAN": 20.53, "LDA": 19.33, "PBE0": 20.69, "ωB97M-V": 20.86, "Hartree–Fock": 21.79, "MP2": 20.59, "CCSD(T)": 20.76, "ZBL": 29.2, "Kr–C": 28.25, "Molière": 38.07}, {"distance_Å": 1.4, "r²SCAN": 13.05, "LDA": 12.13, "PBE0": 13.26, "ωB97M-V": 13.35, "Hartree–Fock": 14.08, "MP2": 13.15, "CCSD(T)": 13.26, "ZBL": 20.85, "Kr–C": 19.77, "Molière": 26.25}, {"distance_Å": 1.5, "r²SCAN": 8.346, "LDA": 7.624, "PBE0": 8.565, "ωB97M-V": 8.603, "Hartree–Fock": 9.179, "MP2": 8.484, "CCSD(T)": 8.539, "ZBL": 15.09, "Kr–C": 13.94, "Molière": 18.19}, {"distance_Å": 1.6, "r²SCAN": 5.38, "LDA": 4.813, "PBE0": 5.596, "ωB97M-V": 5.597, "Hartree–Fock": 6.051, "MP2": 5.546, "CCSD(T)": 5.561, "ZBL": 11.05, "Kr–C": 9.882, "Molière": 12.67}, {"distance_Å": 1.8, "r²SCAN": 2.296, "LDA": 1.937, "PBE0": 2.484, "ωB97M-V": 2.449, "Hartree–Fock": 2.751, "MP2": 2.475, "CCSD(T)": 2.456, "ZBL": 6.13, "Kr–C": 5.039, "Molière": 6.209}, {"distance_Å": 2.0, "r²SCAN": 1.013, "LDA": 0.775, "PBE0": 1.164, "ωB97M-V": 1.121, "Hartree–Fock": 1.346, "MP2": 1.176, "CCSD(T)": 1.149, "ZBL": 3.533, "Kr–C": 2.607, "Molière": 3.082}, {"distance_Å": 2.2, "r²SCAN": 0.456, "LDA": 0.292, "PBE0": 0.573, "ωB97M-V": 0.532, "Hartree–Fock": 0.712, "MP2": 0.59, "CCSD(T)": 0.566, "ZBL": 2.102, "Kr–C": 1.364, "Molière": 1.545}, {"distance_Å": 2.4, "r²SCAN": 0.206, "LDA": 0.089, "PBE0": 0.292, "ωB97M-V": 0.259, "Hartree–Fock": 0.403, "MP2": 0.306, "CCSD(T)": 0.289, "ZBL": 1.284, "Kr–C": 0.72, "Molière": 0.781}, {"distance_Å": 2.6, "r²SCAN": 0.09, "LDA": 0.005, "PBE0": 0.151, "ωB97M-V": 0.127, "Hartree–Fock": 0.24, "MP2": 0.16, "CCSD(T)": 0.149, "ZBL": 0.8, "Kr–C": 0.383, "Molière": 0.398}, {"distance_Å": 2.8, "r²SCAN": 0.035, "LDA": -0.026, "PBE0": 0.078, "ωB97M-V": 0.061, "Hartree–Fock": 0.149, "MP2": 0.082, "CCSD(T)": 0.076, "ZBL": 0.507, "Kr–C": 0.205, "Molière": 0.204}], "closest_approach": {"about": "The turning point of a head-on collision with that energy in the centre-of-mass frame, by interpolating each method's energies.", "values": [{"energy_eV": 1, "distance_Å": {"r²SCAN": 2.003, "LDA": 1.945, "PBE0": 2.042, "ωB97M-V": 2.03, "Hartree–Fock": 2.09, "MP2": 2.046, "CCSD(T)": 2.038, "ZBL": 2.505, "Kr–C": 2.297, "Molière": 2.327}, "formulas'_errors_in_%_of_r²SCAN's_distance": {"ZBL": 25.0, "Kr–C": 14.7, "Molière": 16.2}, "of_the_methods_but_Hartree–Fock": {"spread_in_%_of_r²SCAN's_distance": 5.0, "against_ZBL": "all stop the atoms closer together"}}, {"energy_eV": 3, "distance_Å": {"r²SCAN": 1.736, "LDA": 1.703, "PBE0": 1.752, "ωB97M-V": 1.75, "Hartree–Fock": 1.777, "MP2": 1.751, "CCSD(T)": 1.75, "ZBL": 2.062, "Kr–C": 1.957, "Molière": 2.008}, "formulas'_errors_in_%_of_r²SCAN's_distance": {"ZBL": 18.8, "Kr–C": 12.7, "Molière": 15.6}, "of_the_methods_but_Hartree–Fock": {"spread_in_%_of_r²SCAN's_distance": 2.8, "against_ZBL": "all stop the atoms closer together"}}, {"energy_eV": 10, "distance_Å": {"r²SCAN": 1.459, "LDA": 1.441, "PBE0": 1.464, "ωB97M-V": 1.466, "Hartree–Fock": 1.48, "MP2": 1.462, "CCSD(T)": 1.464, "ZBL": 1.633, "Kr–C": 1.597, "Molière": 1.666}, "formulas'_errors_in_%_of_r²SCAN's_distance": {"ZBL": 11.9, "Kr–C": 9.4, "Molière": 14.2}, "of_the_methods_but_Hartree–Fock": {"spread_in_%_of_r²SCAN's_distance": 1.6, "against_ZBL": "all stop the atoms closer together"}}, {"energy_eV": 30, "distance_Å": {"r²SCAN": 1.217, "LDA": 1.206, "PBE0": 1.217, "ωB97M-V": 1.219, "Hartree–Fock": 1.227, "MP2": 1.217, "CCSD(T)": 1.219, "ZBL": 1.292, "Kr–C": 1.283, "Molière": 1.364}, "formulas'_errors_in_%_of_r²SCAN's_distance": {"ZBL": 6.2, "Kr–C": 5.5, "Molière": 12.1}, "of_the_methods_but_Hartree–Fock": {"spread_in_%_of_r²SCAN's_distance": 1.1, "against_ZBL": "all stop the atoms closer together"}}, {"energy_eV": 100, "distance_Å": {"r²SCAN": 0.944, "LDA": 0.939, "PBE0": 0.944, "ωB97M-V": 0.945, "Hartree–Fock": 0.948, "MP2": 0.946, "CCSD(T)": 0.946, "ZBL": 0.968, "Kr–C": 0.968, "Molière": 1.048}, "formulas'_errors_in_%_of_r²SCAN's_distance": {"ZBL": 2.5, "Kr–C": 2.5, "Molière": 10.9}, "of_the_methods_but_Hartree–Fock": {"spread_in_%_of_r²SCAN's_distance": 0.7, "against_ZBL": "all stop the atoms closer together"}}, {"energy_eV": 300, "distance_Å": {"r²SCAN": 0.705, "LDA": 0.703, "PBE0": 0.705, "ωB97M-V": 0.706, "Hartree–Fock": 0.707, "MP2": 0.706, "CCSD(T)": 0.706, "ZBL": 0.714, "Kr–C": 0.715, "Molière": 0.779}, "formulas'_errors_in_%_of_r²SCAN's_distance": {"ZBL": 1.2, "Kr–C": 1.4, "Molière": 10.4}, "of_the_methods_but_Hartree–Fock": {"spread_in_%_of_r²SCAN's_distance": 0.4, "against_ZBL": "all stop the atoms closer together"}}, {"energy_eV": 1000, "distance_Å": {"r²SCAN": 0.4886, "LDA": 0.4876, "PBE0": 0.4884, "ωB97M-V": 0.4886, "Hartree–Fock": 0.4888, "MP2": 0.4888, "CCSD(T)": 0.4887, "ZBL": 0.4841, "Kr–C": 0.4865, "Molière": 0.517}, "formulas'_errors_in_%_of_r²SCAN's_distance": {"ZBL": -0.9, "Kr–C": -0.4, "Molière": 5.8}, "of_the_methods_but_Hartree–Fock": {"spread_in_%_of_r²SCAN's_distance": 0.2, "against_ZBL": "all stop the atoms farther apart"}}, {"energy_eV": 3000, "distance_Å": {"r²SCAN": 0.3204, "LDA": 0.3199, "PBE0": 0.3203, "ωB97M-V": 0.3204, "Hartree–Fock": 0.3206, "MP2": 0.3205, "CCSD(T)": 0.3205, "ZBL": 0.3201, "Kr–C": 0.3207, "Molière": 0.3255}, "formulas'_errors_in_%_of_r²SCAN's_distance": {"ZBL": -0.1, "Kr–C": 0.1, "Molière": 1.6}, "of_the_methods_but_Hartree–Fock": {"spread_in_%_of_r²SCAN's_distance": 0.2, "against_ZBL": "they disagree on the sign"}}]}, "momentum_transfer_cross_section": {"about": "The classical scattering integral of 1 − cos θ over the impact area, at that energy in the centre-of-mass frame, by our own quadrature. A calculated curve counts only where it's positive, so the pair's attraction is left out. The nuclear stopping is the energy that the moving atom loses to one at rest, integrated over the impact area, and so is that area times half its loss in a head-on collision. It's for the elements' mean masses, and leaves out electronic stopping.", "values": [{"energy_eV": 100, "area_Å²": {"r²SCAN": 3.31, "LDA": 3.27, "PBE0": 3.31, "ωB97M-V": 3.32, "Hartree–Fock": 3.35, "MP2": 3.31, "CCSD(T)": 3.32, "ZBL": 3.53, "Kr–C": 3.52, "Molière": 4.08}, "formulas'_errors_in_%_of_r²SCAN's_area": {"ZBL": 6.5, "Kr–C": 6.4, "Molière": 23.3}, "nuclear_stopping": {"Ne on Ag": {"energy_in_the_laboratory_eV": 119, "eV_Å²": {"r²SCAN": 104.0, "ZBL": 111.0}}, "Ag on Ne": {"energy_in_the_laboratory_eV": 635, "eV_Å²": {"r²SCAN": 558.0, "ZBL": 594.0}}}}, {"energy_eV": 300, "area_Å²": {"r²SCAN": 1.93, "LDA": 1.92, "PBE0": 1.93, "ωB97M-V": 1.93, "Hartree–Fock": 1.94, "MP2": 1.94, "CCSD(T)": 1.94, "ZBL": 1.99, "Kr–C": 2.0, "Molière": 2.37}, "formulas'_errors_in_%_of_r²SCAN's_area": {"ZBL": 2.8, "Kr–C": 3.3, "Molière": 22.5}, "nuclear_stopping": {"Ne on Ag": {"energy_in_the_laboratory_eV": 356, "eV_Å²": {"r²SCAN": 183.0, "ZBL": 188.0}}, "Ag on Ne": {"energy_in_the_laboratory_eV": 1904, "eV_Å²": {"r²SCAN": 976.0, "ZBL": 1000.0}}}}, {"energy_eV": 1000, "area_Å²": {"r²SCAN": 0.961, "LDA": 0.956, "PBE0": 0.96, "ωB97M-V": 0.961, "Hartree–Fock": 0.962, "MP2": 0.961, "CCSD(T)": 0.961, "ZBL": 0.959, "Kr–C": 0.967, "Molière": 1.12}, "formulas'_errors_in_%_of_r²SCAN's_area": {"ZBL": -0.2, "Kr–C": 0.7, "Molière": 17.1}, "nuclear_stopping": {"Ne on Ag": {"energy_in_the_laboratory_eV": 1187, "eV_Å²": {"r²SCAN": 303.0, "ZBL": 302.0}}, "Ag on Ne": {"energy_in_the_laboratory_eV": 6345, "eV_Å²": {"r²SCAN": 1620.0, "ZBL": 1610.0}}}}, {"energy_eV": 3000, "area_Å²": {"r²SCAN": 0.451, "LDA": 0.449, "PBE0": 0.451, "ωB97M-V": 0.451, "Hartree–Fock": 0.451, "MP2": 0.451, "CCSD(T)": 0.451, "ZBL": 0.443, "Kr–C": 0.447, "Molière": 0.484}, "formulas'_errors_in_%_of_r²SCAN's_area": {"ZBL": -1.7, "Kr–C": -0.8, "Molière": 7.3}, "nuclear_stopping": {"Ne on Ag": {"energy_in_the_laboratory_eV": 3561, "eV_Å²": {"r²SCAN": 426.0, "ZBL": 419.0}}, "Ag on Ne": {"energy_in_the_laboratory_eV": 19036, "eV_Å²": {"r²SCAN": 2280.0, "ZBL": 2240.0}}}}]}, "electronic_states": {"about": "In r²SCAN. The screening is the energy as a share of the bare nuclei's repulsion. The spin is the excess of electrons with one spin over those with the other, or 2S. Where S² is well over S(S + 1), the determinant mixes several spin states, and its spin needn't be the true ground state's. Other methods' spins are given where their lowest configuration's differs. A dipole is positive if the second atom's end is. The next configuration's energy is over the lowest's, and is given only where one that was run lies within 1 eV. It has to differ in its numbers of σ, π, δ or φ electrons, or of doubly filled orbitals.", "values": [{"distance_Å": 0.2, "screening": 0.258, "electrons": "23 σ, 26 π, 8 δ", "spin": 3, "S²": 3.75, "highest_filled_level_eV": -5.08, "dipole_D": -0.75, "spin_in_other_methods": {"LDA": 1, "ωB97M-V": 1, "CCSD(T)": 1}, "next_configuration_eV": 0.39, "starts_tried": 9}, {"distance_Å": 0.25, "screening": 0.198, "electrons": "23 σ, 26 π, 8 δ", "spin": 3, "S²": 3.75, "highest_filled_level_eV": -4.97, "dipole_D": -1.22, "spin_in_other_methods": {"LDA": 1}, "next_configuration_eV": 0.49, "starts_tried": 10}, {"distance_Å": 0.3, "screening": 0.155, "electrons": "23 σ, 26 π, 8 δ", "spin": 3, "S²": 3.75, "highest_filled_level_eV": -4.86, "dipole_D": -1.54, "spin_in_other_methods": {"LDA": 1, "ωB97M-V": 1, "CCSD(T)": 1}, "next_configuration_eV": 0.36, "starts_tried": 11}, {"distance_Å": 0.35, "screening": 0.125, "electrons": "23 σ, 26 π, 8 δ", "spin": 3, "S²": 3.75, "highest_filled_level_eV": -4.71, "dipole_D": -1.92, "spin_in_other_methods": {"LDA": 1, "PBE0": 1, "ωB97M-V": 1, "MP2": 1, "CCSD(T)": 1}, "next_configuration_eV": 0.14, "starts_tried": 11}, {"distance_Å": 0.4, "screening": 0.103, "electrons": "24 σ, 25 π, 8 δ", "spin": 1, "S²": 0.76, "highest_filled_level_eV": -3.73, "dipole_D": -3.65, "next_configuration_eV": 0.8, "starts_tried": 12}, {"distance_Å": 0.45, "screening": 0.0846, "electrons": "25 σ, 24 π, 8 δ", "spin": 1, "S²": 0.76, "highest_filled_level_eV": -4.13, "dipole_D": 2.45, "next_configuration_eV": 0.27, "starts_tried": 7}, {"distance_Å": 0.5, "screening": 0.0689, "electrons": "24 σ, 25 π, 8 δ", "spin": 1, "S²": 0.77, "highest_filled_level_eV": -4.31, "dipole_D": 0.02, "next_configuration_eV": 0.36, "starts_tried": 14}, {"distance_Å": 0.6, "screening": 0.0462, "electrons": "24 σ, 25 π, 8 δ", "spin": 1, "S²": 0.89, "highest_filled_level_eV": -5.17, "dipole_D": -0.67, "starts_tried": 15}, {"distance_Å": 0.7, "screening": 0.0319, "electrons": "24 σ, 25 π, 8 δ", "spin": 1, "S²": 0.76, "highest_filled_level_eV": -3.56, "dipole_D": -1.72, "next_configuration_eV": 0.77, "starts_tried": 9}, {"distance_Å": 0.8, "screening": 0.0225, "electrons": "24 σ, 25 π, 8 δ", "spin": 1, "S²": 0.76, "highest_filled_level_eV": -2.99, "dipole_D": -2.03, "next_configuration_eV": 0.54, "starts_tried": 6}, {"distance_Å": 0.9, "screening": 0.0162, "electrons": "24 σ, 25 π, 8 δ", "spin": 1, "S²": 0.76, "highest_filled_level_eV": -2.64, "dipole_D": -1.88, "next_configuration_eV": 0.5, "starts_tried": 6}, {"distance_Å": 1.0, "screening": 0.0116, "electrons": "24 σ, 25 π, 8 δ", "spin": 1, "S²": 0.76, "highest_filled_level_eV": -2.35, "dipole_D": -1.54, "next_configuration_eV": 0.4, "starts_tried": 6}, {"distance_Å": 1.1, "screening": 0.00827, "electrons": "25 σ, 24 π, 8 δ", "spin": 1, "S²": 0.75, "highest_filled_level_eV": -2.01, "dipole_D": -6.1, "next_configuration_eV": 0.54, "starts_tried": 6}, {"distance_Å": 1.2, "screening": 0.00574, "electrons": "25 σ, 24 π, 8 δ", "spin": 1, "S²": 0.75, "highest_filled_level_eV": -2.68, "dipole_D": -4.94, "starts_tried": 6}, {"distance_Å": 1.3, "screening": 0.00394, "electrons": "25 σ, 24 π, 8 δ", "spin": 1, "S²": 0.75, "highest_filled_level_eV": -3.19, "dipole_D": -4.21, "starts_tried": 6}, {"distance_Å": 1.4, "screening": 0.0027, "electrons": "25 σ, 24 π, 8 δ", "spin": 1, "S²": 0.75, "highest_filled_level_eV": -3.51, "dipole_D": -3.71, "starts_tried": 6}, {"distance_Å": 1.5, "screening": 0.00185, "electrons": "25 σ, 24 π, 8 δ", "spin": 1, "S²": 0.75, "highest_filled_level_eV": -3.73, "dipole_D": -3.34, "starts_tried": 6}, {"distance_Å": 1.6, "screening": 0.00127, "electrons": "25 σ, 24 π, 8 δ", "spin": 1, "S²": 0.75, "highest_filled_level_eV": -3.89, "dipole_D": -3.01, "starts_tried": 6}, {"distance_Å": 1.8, "screening": 0.000611, "electrons": "25 σ, 24 π, 8 δ", "spin": 1, "S²": 0.75, "highest_filled_level_eV": -4.14, "dipole_D": -2.43, "starts_tried": 6}, {"distance_Å": 2.0, "screening": 0.000299, "electrons": "25 σ, 24 π, 8 δ", "spin": 1, "S²": 0.75, "highest_filled_level_eV": -4.35, "dipole_D": -1.91, "starts_tried": 6}, {"distance_Å": 2.2, "screening": 0.000148, "electrons": "25 σ, 24 π, 8 δ", "spin": 1, "S²": 0.75, "highest_filled_level_eV": -4.51, "dipole_D": -1.46, "starts_tried": 6}, {"distance_Å": 2.4, "screening": 7.3e-05, "electrons": "25 σ, 24 π, 8 δ", "spin": 1, "S²": 0.75, "highest_filled_level_eV": -4.64, "dipole_D": -1.08, "starts_tried": 5}, {"distance_Å": 2.6, "screening": 3.45e-05, "electrons": "25 σ, 24 π, 8 δ", "spin": 1, "S²": 0.75, "highest_filled_level_eV": -4.74, "dipole_D": -0.79, "starts_tried": 5}, {"distance_Å": 2.8, "screening": 1.47e-05, "electrons": "25 σ, 24 π, 8 δ", "spin": 1, "S²": 0.75, "highest_filled_level_eV": -4.8, "dipole_D": -0.56, "starts_tried": 5}]}, "convergence_with_the_basis": [{"distance_Å": 0.3, "r²SCAN_eV": {"double_zeta": 3533.3, "triple_zeta": 3507.6, "quadruple_zeta": 3505.4}, "triple_over_quadruple_in_%": 0.1}, {"distance_Å": 0.7, "r²SCAN_eV": {"double_zeta": 312.8, "triple_zeta": 308.1, "quadruple_zeta": 307.4}, "triple_over_quadruple_in_%": 0.3}, {"distance_Å": 1.2, "r²SCAN_eV": {"double_zeta": 32.7, "triple_zeta": 32.36, "quadruple_zeta": 32.32}, "triple_over_quadruple_in_%": 0.1}, {"distance_Å": 1.8, "r²SCAN_eV": {"double_zeta": 2.305, "triple_zeta": 2.296, "quadruple_zeta": 2.294}, "triple_over_quadruple_in_%": 0.1}], "against_VASP": {"about": "How close VASP's PAW files can come. These are other runs than those above: r²SCAN without spin and with Fermi smearing of 0.3 eV, for the pair and its atoms, so that both codes treat spin and occupations alike. The values are free energies. VASP had its PBE-made files, a cubic box of 11 Å and the stated cutoff. Its error is against PySCF with all electrons, and includes those of its frozen cores, its overlapping spheres, its cutoff and its box, and that of PySCF's basis. The box's reached 3.5% in tests with Cs, at 3 eV. VASP's error is given as a percentage only where the all-electron repulsion is over 3 eV. A null is a run that didn't converge or finish, as VASP's may not where its spheres overlap far.", "values": [{"distance_Å": 0.8, "all_electrons_eV": 190.4, "VASP_eV": {"Ne and Ag at 400 eV": 132.2, "Ne and Ag_pv at 400 eV": 189.9, "Ne_GW and Ag_sv_GW at 900 eV": 247.0}, "error_in_%": {"Ne and Ag at 400 eV": -30.6, "Ne and Ag_pv at 400 eV": -0.3, "Ne_GW and Ag_sv_GW at 900 eV": 29.7}}, {"distance_Å": 0.9, "all_electrons_eV": 121.2, "VASP_eV": {"Ne and Ag at 400 eV": 82.31, "Ne and Ag_pv at 400 eV": 114.0, "Ne_GW and Ag_sv_GW at 900 eV": 143.9}, "error_in_%": {"Ne and Ag at 400 eV": -32.1, "Ne and Ag_pv at 400 eV": -6.0, "Ne_GW and Ag_sv_GW at 900 eV": 18.7}}, {"distance_Å": 1.0, "all_electrons_eV": 78.38, "VASP_eV": {"Ne and Ag at 400 eV": 53.11, "Ne and Ag_pv at 400 eV": 70.68, "Ne_GW and Ag_sv_GW at 900 eV": 85.63}, "error_in_%": {"Ne and Ag at 400 eV": -32.2, "Ne and Ag_pv at 400 eV": -9.8, "Ne_GW and Ag_sv_GW at 900 eV": 9.2}}, {"distance_Å": 1.1, "all_electrons_eV": 50.76, "VASP_eV": {"Ne and Ag at 400 eV": 35.71, "Ne and Ag_pv at 400 eV": 45.55, "Ne_GW and Ag_sv_GW at 900 eV": 52.6}, "error_in_%": {"Ne and Ag at 400 eV": -29.7, "Ne and Ag_pv at 400 eV": -10.3, "Ne_GW and Ag_sv_GW at 900 eV": 3.6}}, {"distance_Å": 1.2, "all_electrons_eV": 32.47, "VASP_eV": {"Ne and Ag at 400 eV": 24.76, "Ne and Ag_pv at 400 eV": 30.08, "Ne_GW and Ag_sv_GW at 900 eV": 33.05}, "error_in_%": {"Ne and Ag at 400 eV": -23.7, "Ne and Ag_pv at 400 eV": -7.4, "Ne_GW and Ag_sv_GW at 900 eV": 1.8}}, {"distance_Å": 1.3, "all_electrons_eV": 20.66, "VASP_eV": {"Ne and Ag at 400 eV": 17.33, "Ne and Ag_pv at 400 eV": 19.95, "Ne_GW and Ag_sv_GW at 900 eV": 20.98}, "error_in_%": {"Ne and Ag at 400 eV": -16.1, "Ne and Ag_pv at 400 eV": -3.4, "Ne_GW and Ag_sv_GW at 900 eV": 1.6}}, {"distance_Å": 1.4, "all_electrons_eV": 13.16, "VASP_eV": {"Ne and Ag at 400 eV": 12.0, "Ne and Ag_pv at 400 eV": 13.11, "Ne_GW and Ag_sv_GW at 900 eV": 13.38}, "error_in_%": {"Ne and Ag at 400 eV": -8.9, "Ne and Ag_pv at 400 eV": -0.4, "Ne_GW and Ag_sv_GW at 900 eV": 1.6}}, {"distance_Å": 1.5, "all_electrons_eV": 8.428, "VASP_eV": {"Ne and Ag at 400 eV": 8.133, "Ne and Ag_pv at 400 eV": 8.52, "Ne_GW and Ag_sv_GW at 900 eV": 8.565}, "error_in_%": {"Ne and Ag at 400 eV": -3.5, "Ne and Ag_pv at 400 eV": 1.1, "Ne_GW and Ag_sv_GW at 900 eV": 1.6}}, {"distance_Å": 1.6, "all_electrons_eV": 5.437, "VASP_eV": {"Ne and Ag at 400 eV": 5.402, "Ne and Ag_pv at 400 eV": 5.517, "Ne_GW and Ag_sv_GW at 900 eV": 5.515}, "error_in_%": {"Ne and Ag at 400 eV": -0.6, "Ne and Ag_pv at 400 eV": 1.5, "Ne_GW and Ag_sv_GW at 900 eV": 1.4}}, {"distance_Å": 1.8, "all_electrons_eV": 2.319, "VASP_eV": {"Ne and Ag at 400 eV": 2.343, "Ne and Ag_pv at 400 eV": 2.352, "Ne_GW and Ag_sv_GW at 900 eV": 2.339}}, {"distance_Å": 2.0, "all_electrons_eV": 1.019, "VASP_eV": {"Ne and Ag at 400 eV": 1.033, "Ne and Ag_pv at 400 eV": 1.032, "Ne_GW and Ag_sv_GW at 900 eV": 1.024}}]}, "run_times": ["a free atom's levels in PySCF, in r²SCAN and then Hartree–Fock, to choose its frozen core, 2 runs (1 atoms): 2 to 4 s each on 16 vCPUs (AMD EPYC).", "all-electron runs of a free atom in PySCF: a search of its configurations in r²SCAN, and then LDA, PBE0, ωB97M-V, Hartree–Fock, MP2 and CCSD(T), 2 runs (1 atoms): 15 to 135 s each on 16 vCPUs (AMD EPYC).", "all-electron runs of the pair at each distance in PySCF: a search of its configurations in r²SCAN, and then LDA, PBE0, ωB97M-V, Hartree–Fock, MP2 and CCSD(T) (2 atoms): 1,248 s on 32 vCPUs (AMD EPYC).", "a search of the pair's configurations, in all-electron Hartree–Fock in PySCF (2 atoms): 216 s on 16 vCPUs (AMD EPYC).", "all-electron runs of a free atom in PySCF, from each high-spin filling of its s and d orbitals: r²SCAN, LDA, PBE0, ωB97M-V, Hartree–Fock, MP2 and CCSD(T) (1 atoms): 34 s on 16 vCPUs (AMD EPYC).", "all-electron r²SCAN single points without spin in PySCF, of the pair and its atoms (2 atoms): 58 s on 16 vCPUs (AMD EPYC)."]}